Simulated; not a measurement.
{"formula": "Sc3NiZn2", "space_group": "P4/mmm", "property": "electric field gradients and quadrupole couplings", "method": {"name": "r²SCAN", "program": "our DFT code", "known_error": "In our tests on 74 crystals, 83 quadrupole couplings of various elements lay typically 10% from the measured ones, and within 25% four times in five, though small ones can be far off."}, "notes": ["The gradients are for atoms at rest. Vzz is the tensor's principal value of largest size. A coupling is the size of eQVzz/h, for the isotope's tabulated quadrupole moment Q (Stone, IAEA, INDC(NDS)-0833, 2021). A site's number counts its element's sites in the structure's order.", "The gradient at Ni is less sure than the known error says. In our repeats of gradients over 0.3 × 10²¹ V/m² that passed our other checks, our DFT code's and VASP's sizes differed by over a quarter at 17 of 48 sites of Ni and 12 of 44 of Ir, against 4% of all others."], "caution": "Some of these results are doubtful; see the notes after them.", "values": {"sites": {"Sc1": {"Vzz_1e21_V_per_m2": -0.27, "asymmetry": 0.0, "Vzz_axis": "along c", "isotope": "45Sc", "quadrupole_coupling_size_MHz": 1.42, "highest_NQR_line_MHz": 0.304}, "Sc2": {"Vzz_1e21_V_per_m2": 0.2, "asymmetry": 0.0, "Vzz_axis": "along c (towards a neighbouring Sc)", "isotope": "45Sc", "quadrupole_coupling_size_MHz": 1.06, "highest_NQR_line_MHz": 0.228}, "Ni": {"Vzz_1e21_V_per_m2": -0.25, "asymmetry": 0.0, "isotope": "61Ni", "quadrupole_coupling_size_MHz": 0.993, "highest_NQR_line_MHz": 0.497}, "Zn": {"Vzz_1e21_V_per_m2": -0.1, "asymmetry": 0.0, "isotope": "67Zn", "quadrupole_coupling_size_MHz": 0.283, "highest_NQR_line_MHz": 0.085}}}, "structure": {"cell": {"a": 3.25, "c": 9.926}, "sites": [["Sc", "1a", 0, 0, 0], ["Sc", "2g", 0, 0, 0.3474], ["Ni", "1d", 0.5, 0.5, 0.5], ["Zn", "2h", 0.5, 0.5, 0.1718]], "relaxed_in": "r²SCAN", "starting_structure": "a calculated one from the Alexandria database"}, "ground_state": {"method": "r²SCAN", "program": "our DFT code", "energy_above_hull_meV_per_atom": 3, "magnetic_order": "none"}, "notes_on_the_results": {"notes": ["At Ni and Zn, a coarser mesh of k-points may change the gradient by up to a quarter, or by 0.04 × 10²¹ V/m² where it is small."]}, "run_times": {"this_property": ["Our DFT code, r²SCAN single point with electric field gradients (6 atoms, 3,888 k-points): 15 s on 16 vCPUs (AMD EPYC).", "Our DFT code, r²SCAN single point with electric field gradients (6 atoms, 1,800 k-points): 21 s on 4 vCPUs (AMD EPYC).", "Together these used 5.4 vCPU-minutes."]}}